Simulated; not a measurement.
{"formula": "Sr2MgPd4In3", "space_group": "P-4m2", "property": "orbital make-up of the electronic states", "method": {"name": "r²SCAN, with Löwdin's projections of the states", "program": "our DFT code", "known_error": "In our tests on 61 crystals, our DFT code and VASP agreed within 0.05 eV on a centre and 1 point on a share nine times in ten, but another choice of orbitals often changes a share by 10 to 60% of itself, and typically moves a centre by 0.1 eV, or by 0.3 for an early metal's d and 0.7 for a metal's p."}, "notes": ["Our DFT code projects the states on free atoms' orbitals, made orthogonal by Löwdin's method, and our own script averages over energy, so counts and shares are approximate.", "A shell's centre is the mean energy of the middle 80% of its filled states, over all its element's atoms, and its marks are the means around their 10% and 90% points. Its count includes its share of the bonds, so a formally empty shell has one too.", "Energies are from the Fermi level, and states are counted down to −12 eV, or −17 for In 5s and In 5p. A shell may have gaps between its marks, so its centre is a mean and needn't be a level. Weight in a distant band can pull a mark far out, and the centre too.", "Densities of states are of both spins, and are converged to about 5%, except beside narrow peaks and in dips. Those at the Fermi level are averaged over about 0.1 eV, so beside a steep edge they take in its tail.", "The rest of the states lies in shells that aren't named, such as most elements' outer s, or in no orbital, as between the atoms. Most metals' empty p shells aren't projected on, so their neighbours' counts and shares take in part of that weight.", "The empty d shell of Sr is projected on for the shares, and not for the counts.", "The d shell of Sr is wide enough to take in part of the neighbours' states, so its weight at the Fermi level can be too high.", "These states are calculated without spin–orbit coupling, which would split In 5p."], "structure": {"cell": {"a": 4.706, "c": 10.507}, "sites": [["Sr", "2g", 0, 0.5, 0.2632], ["Mg", "1a", 0, 0, 0], ["Pd", "1c", 0.5, 0.5, 0.5], ["Pd", "1d", 0, 0, 0.5], ["Pd", "2g", 0, 0.5, 0.8744], ["In", "1b", 0.5, 0.5, 0], ["In", "2g", 0, 0.5, 0.6219]], "relaxed_in": "r²SCAN", "starting_structure": "a calculated one from the Alexandria database"}, "values": {"filled_shells": {"Pd 4d": {"electrons_per_atom": 9.5, "centre_eV": -3.04, "lower_mark_eV": -3.9, "upper_mark_eV": -2.2}, "In 5s": {"electrons_per_atom": 1.4, "centre_eV": -5.73, "lower_mark_eV": -7.1, "upper_mark_eV": -1.5}, "In 5p": {"electrons_per_atom": 2.4, "centre_eV": -2.39, "lower_mark_eV": -4.4, "upper_mark_eV": -0.3}}, "states_at_the_fermi_level_per_eV_per_atom": 0.47, "mean_states_per_eV_per_atom_in_ranges_from_the_fermi_level": {"−1.5 to 0 eV": 0.38, "−0.3 to 0 eV": 0.48, "0 to 0.3 eV": 0.5, "0 to 1.5 eV": 0.48}, "shares_at_the_fermi_level_percent": {"In 5p": 43, "Sr 4d": 19, "Pd 4d": 17, "In 5s": 5, "the rest": 16}, "states_at_the_fermi_level_per_eV_per_atom_of_its_element": {"Sr 4d": 0.45, "Pd 4d": 0.2, "In 5s": 0.078, "In 5p": 0.68}}, "ground_state": {"method": "r²SCAN", "program": "our DFT code", "energy_above_hull_meV_per_atom": 47, "magnetic_order": "none"}, "notes_on_the_results": {"notes": ["Within 1.5 eV of the Fermi level the density of states, per eV and atom and averaged over about 0.1 eV, is highest (0.55) at +0.80 eV. Within 1.5 eV of the Fermi level it is lowest (0.25) at −1.45 eV."]}, "run_times": {"this_property": ["Our DFT code, r²SCAN single point with density of states, 2 runs (10 atoms, 256 k-points, 1,372-point k-mesh for the density of states): 39 to 42 s each on 16 vCPUs (AMD EPYC).", "Of these, the runs added for the analysis of the shells (methods run: r²SCAN) used 11 vCPU-minutes.", "Of these, the runs added for the analysis of the Fermi level (methods run: r²SCAN) used 10 vCPU-minutes.", "A calculation may also rest on runs that weren't added for it."]}}